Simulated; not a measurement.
{"material": "amorphous Ti₆₂Ta₃₈ oxide", "family": "optical oxide films and glasses", "design": {"base": "Ta", "second": "Ti", "second_percent": 62, "third": null, "third_percent": 0, "fourth": null, "fourth_percent": 0}, "nominal_atomic_percent": {"O": 68.65, "Ta": 11.91, "Ti": 19.44}, "method": "One cell of this glass, which learned potentials quenched from the melt and DFT then relaxed. One cell's values scatter about the glass's. Springs kept the hot anions from pairing. So fast a quench leaves more disorder than a real glass has, and the composition may really crystallise or unmix. VASP then calculated the cells in r²SCAN+rVV10 at one k-point, without spin. A cell counts as relaxed if no force is over 0.15 eV/Å. A learned potential proposes how the ions follow a strain or a field, and directions in which it slides are pinned. That can leave one cell's modulus a fifth too high. The moduli are Voigt's averages, an upper bound. Neighbours are counted within 1.32 times the cation's usual distance to its three nearest anions, and their means are over the cations. The mean bond length averages each kind of bond's median. The formation energy is from the elements' crystals and molecules, whose runs had their own cutoff and k-meshes, with no correction. The electrons' responses are plain r²SCAN's. The spectrum is of independent electrons on a finer mesh, with the empty bands raised by HSE06's shift. Tauc's line is fitted where α is 30,000 to 200,000 per cm, and no gap is given where it ends well below the cells' lowest transitions. The index is at 633 nm, from ε∞ in a finite field, with that spectrum's dispersion.", "check_against_measurements": {"summary": "Against measurements on dense films and bulk glasses of oxides and oxynitrides, this method's mean error, and its root-mean-square error in a change, were: density 1% low and 5% (45 cases); Young's modulus 18% low and 21% (29 cases); index 1% high and 3% (34 cases); dielectric constant κ 3% low and 37% (76 cases); Tauc gap 13% low and 23% (31 cases, and 1 with no value). Over amorphous materials of all sorts, they were 1% high and 2% for 50 bond lengths, and 1% high and 13% for 53 coordination numbers. No formation energy or thermal conductivity was compared.", "properties": {"density": {"bar": "met", "least_change_taken_as_resolved": "12%"}, "Young's modulus": {"bar": "missed, with an error in a change of 21% (23% among films), against a bar of 11% and 64% for predicting no change", "least_change_taken_as_resolved": "26%"}, "refractive index": {"bar": "missed, with an error in a change of 4.1% among films, against a bar of 3.5% and 19% for predicting no change", "least_change_taken_as_resolved": "7%"}, "dielectric constant κ": {"bar": "missed, with an error in a change of 37% (45% among films), against a bar of 15% and 90% for predicting no change", "least_change_taken_as_resolved": "57%"}, "Tauc gap": {"bar": "missed, with an error in a change of 23%, against a bar of 9% and 39% for predicting no change", "least_change_taken_as_resolved": "26%"}, "mean bond length": {"bar": "missed, with an error in a change of 2.7% among films, against a bar of 2% and 22% for predicting no change", "least_change_taken_as_resolved": "4%"}, "mean coordination number": {"bar": "missed, with an error in a change of 13% (15% among films), against a bar of 10% and 69% for predicting no change", "least_change_taken_as_resolved": "17%"}}}, "atoms_in_the_cell": {"O": 70, "Ta": 12, "Ti": 20}, "density_g_per_cm3": 5.534, "youngs_modulus_gpa": 83.548, "mean_coordination": 5.688, "mean_bond_length_angstrom": 1.945, "formation_energy_ev_per_atom": -3.181, "bulk_modulus_gpa": 78.617, "shear_modulus_gpa": 31.578, "failures": [], "structure_from_the_learned_potential": {"cubic_cell_side_angstrom": 10.844, "positions_angstrom": {"O": [[2.152, 4.949, 1.362], [2.803, 0.019, 3.315], [10.025, 5.303, 4.241], [9.838, 10.631, 9.381], [4.983, 9.844, 2.93], [0.212, 7.439, 5.389], [4.452, 5.403, 8.37], [5.152, 2.803, 7.994], [8.409, 1.48, 0.582], [0.529, 3.831, 5.877], [7.252, 4.239, 8.104], [1.397, 5.101, 9.728], [2.902, 1.752, 1.158], [7.994, 6.539, 1.379], [4.812, 8.909, 8.741], [5.336, 1.308, 3.846], [8.66, 2.336, 6.284], [0.128, 6.407, 1.45], [0.301, 7.69, 10.237], [7.126, 0.336, 5.569], [8.43, 7.586, 9.715], [9.466, 8.888, 1.397], [1.241, 1.685, 9.957], [10.454, 1.067, 1.747], [9.022, 6.519, 6.878], [9.962, 4.647, 7.807], [6.814, 6.964, 7.898], [6.84, 5.599, 10.054], [4.627, 2.918, 2.241], [0.19, 8.995, 7.641], [6.342, 2.815, 10.398], [9.451, 10.679, 6.636], [3.847, 6.608, 5.942], [2.76, 0.856, 7.349], [7.339, 1.287, 8.435], [4.854, 4.786, 4.04], [5.628, 6.858, 2.638], [1.863, 9.216, 5.454], [3.54, 10.05, 0.873], [9.828, 2.63, 9.737], [9.503, 5.379, 10.142], [9.965, 3.883, 1.846], [0.693, 10.333, 0.317], [4.92, 4.994, 0.571], [7.396, 9.248, 7.512], [3.557, 7.798, 3.865], [0.675, 0.67, 5.523], [8.904, 8.555, 5.381], [5.76, 0.646, 0.99], [1.187, 8.952, 2.665], [9.904, 2.298, 4.025], [1.696, 5.968, 4.024], [8.028, 0.88, 3.267], [10.067, 10.266, 4.019], [1.496, 6.132, 6.89], [2.736, 2.069, 4.96], [1.304, 3.368, 3.209], [3.689, 3.451, 10.035], [2.904, 7.663, 1.049], [5.591, 7.882, 0.003], [7.334, 3.44, 2.807], [4.392, 10.376, 5.704], [6.218, 3.092, 5.548], [2.302, 9.628, 9.428], [6.121, 8.467, 5.022], [6.852, 6.162, 5.324], [2.381, 3.659, 7.816], [7.284, 10.097, 9.855], [2.832, 7.033, 9.538], [3.922, 0.908, 9.636]], "Ta": [[3.076, 9.035, 2.535], [10.705, 9.32, 5.779], [5.522, 4.282, 9.501], [10.602, 5.6, 6.046], [0.457, 4.991, 2.813], [2.636, 0.301, 5.586], [6.588, 8.447, 9.187], [4.364, 0.882, 2.239], [8.884, 0.876, 4.988], [8.853, 2.388, 2.312], [8.31, 5.81, 8.617], [5.208, 6.567, 4.537]], "Ti": [[6.165, 6.41, 1.026], [8.36, 10.677, 8.173], [7.529, 7.748, 6.117], [2.648, 5.371, 8.202], [2.243, 7.206, 5.231], [0.485, 9.286, 9.431], [5.777, 10.298, 4.637], [3.49, 2.219, 8.374], [10.647, 4.14, 9.398], [10.424, 1.107, 10.66], [10.62, 10.021, 2.188], [1.675, 6.49, 0.223], [7.059, 2.683, 7.044], [2.495, 0.49, 10.596], [9.395, 7.236, 0.567], [6.867, 1.119, 10.513], [5.788, 3.234, 3.793], [3.491, 3.695, 0.994], [3.681, 8.516, 10.131], [0.928, 2.505, 4.775]]}}, "structure_relaxed_by_dft": {"cubic_cell_side_angstrom": 10.843, "positions_angstrom": {"O": [[2.137, 4.953, 1.342], [2.805, 0.018, 3.326], [10.0, 5.312, 4.229], [9.836, 10.628, 9.383], [4.975, 9.834, 2.94], [0.209, 7.437, 5.376], [4.478, 5.396, 8.367], [5.155, 2.79, 7.987], [8.407, 1.496, 0.581], [0.537, 3.831, 5.887], [7.243, 4.243, 8.124], [1.395, 5.098, 9.693], [2.9, 1.745, 1.157], [7.984, 6.542, 1.385], [4.816, 8.907, 8.738], [5.333, 1.306, 3.858], [8.65, 2.335, 6.297], [0.125, 6.408, 1.454], [0.302, 7.677, 10.23], [7.14, 0.318, 5.59], [8.431, 7.595, 9.72], [9.477, 8.881, 1.389], [1.258, 1.657, 9.929], [10.441, 1.066, 1.745], [9.027, 6.536, 6.893], [9.933, 4.628, 7.79], [6.807, 6.974, 7.892], [6.835, 5.619, 10.059], [4.629, 2.909, 2.239], [0.181, 8.985, 7.641], [6.33, 2.807, 10.403], [9.471, 10.69, 6.63], [3.828, 6.593, 5.961], [2.757, 0.865, 7.34], [7.351, 1.301, 8.449], [4.821, 4.783, 4.045], [5.618, 6.859, 2.649], [1.853, 9.222, 5.457], [3.545, 10.047, 0.869], [9.85, 2.626, 9.739], [9.505, 5.387, 10.137], [9.964, 3.882, 1.84], [0.695, 10.332, 0.325], [4.91, 4.996, 0.571], [7.434, 9.242, 7.527], [3.544, 7.779, 3.872], [0.685, 0.699, 5.508], [8.895, 8.555, 5.382], [5.769, 0.642, 1.013], [1.197, 8.96, 2.668], [9.901, 2.312, 4.022], [1.682, 5.948, 4.039], [8.026, 0.886, 3.276], [10.076, 10.27, 4.02], [1.477, 6.13, 6.886], [2.758, 2.086, 4.951], [1.32, 3.362, 3.182], [3.679, 3.442, 10.043], [2.901, 7.656, 1.049], [5.591, 7.888, 0.015], [7.31, 3.443, 2.805], [4.396, 10.378, 5.707], [6.227, 3.104, 5.551], [2.304, 9.619, 9.433], [6.1, 8.458, 5.043], [6.847, 6.146, 5.333], [2.43, 3.672, 7.782], [7.269, 10.114, 9.857], [2.856, 7.013, 9.538], [3.946, 0.901, 9.635]], "Ta": [[3.095, 9.021, 2.528], [10.69, 9.314, 5.76], [5.523, 4.283, 9.514], [10.591, 5.596, 6.039], [0.447, 4.991, 2.806], [2.638, 0.308, 5.566], [6.598, 8.45, 9.199], [4.357, 0.885, 2.246], [8.899, 0.892, 4.99], [8.836, 2.398, 2.31], [8.304, 5.819, 8.616], [5.193, 6.562, 4.55]], "Ti": [[6.156, 6.407, 1.033], [8.374, 10.695, 8.157], [7.517, 7.737, 6.119], [2.668, 5.383, 8.174], [2.226, 7.205, 5.231], [0.483, 9.272, 9.419], [5.784, 10.3, 4.65], [3.491, 2.213, 8.37], [10.641, 4.152, 9.38], [10.434, 1.106, 10.663], [10.632, 10.015, 2.173], [1.676, 6.482, 0.208], [7.047, 2.694, 7.062], [2.507, 0.483, 10.584], [9.392, 7.223, 0.571], [6.862, 1.112, 10.521], [5.773, 3.236, 3.805], [3.483, 3.689, 1.0], [3.692, 8.511, 10.125], [0.953, 2.528, 4.764]]}}, "run_times": ["melt and quench on the learned potential PET-MAD-S 1.6 (99 atoms): 8,583 s on 4 vCPUs (AMD EPYC).", "r²SCAN+rVV10 relaxation in VASP, 6 runs (99 to 102 atoms): 560 to 1,767 s each on 16 vCPUs (AMD EPYC).", "r²SCAN response to a field in VASP, 4 runs (99 to 102 atoms): 986 to 2,922 s each on 16 vCPUs (AMD EPYC, Intel Xeon).", "r²SCAN+rVV10 force constants in VASP, 4 runs (99 to 102 atoms): 623 to 1,098 s each on 16 vCPUs (AMD EPYC).", "r²SCAN+rVV10 elastic constants in VASP, 6 runs (99 to 102 atoms): 1,019 to 1,779 s each on 16 vCPUs (AMD EPYC, Intel Xeon).", "HSE06 levels in VASP, 4 runs (99 to 102 atoms): 227 to 350 s each on 16 vCPUs (AMD EPYC, Intel Xeon).", "r²SCAN optical spectrum in VASP, 4 runs (99 to 102 atoms): 631 to 939 s each on 16 vCPUs (AMD EPYC).", "melt and quench on the learned potential PET-MAD-S 1.6 (with VASP's single points, to correct its pressure), 5 runs (99 to 102 atoms): 3,516 to 11,050 s each on 4 vCPUs (AMD EPYC, Intel Xeon)."]}